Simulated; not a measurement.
{"formula": "RbSrMnBr5", "space_group": "C2/c", "property": "magnetic ordering temperature, exchange couplings and magnons", "method": {"name": "r²SCAN+U+rVV10 (U = 1.7 eV on Mn) fit to collinear orders' energies, with a classical Monte Carlo", "program": "The DFT code and UppASD 6.0.2", "known_error": "On oxides and fluorides with a U it was mostly too low, and came within a quarter of the measured ordering temperature for 7 of 9 in our first test but only 1 of 11 in a second, where it gave 0.1 to 2 times the measured one, and it was far too high for a ferromagnetic iodide."}, "notes": ["These values belong to the calculated collinear order, which may well not be the real one, and another order would have others.", "The couplings are from the energies of collinear orders, with the relaxed crystal held. 12 runs were made, in cells of up to 32 atoms. The k-meshes have 8 to 18 points.", "The Curie–Weiss temperature is much rougher than an ordering temperature, and can have the wrong sign where couplings compete.", "With the same couplings, quantum spins S would have mean-field and Curie–Weiss temperatures (S + 1)/S times as large as these classical ones.", "With a U the couplings and magnons may still be too strong. Classical spins order too low, which can hide that in the temperature.", "The remaining notes are on the crystal's structure and ground state.", "In our tests on five chlorides and bromides, the gap in r²SCAN with a U was up to 1.5 eV too narrow.", "r²SCAN+U+rVV10 can choose the wrong magnetic order, or give one to a crystal that really has none."], "caution": "Some of these results are doubtful; see the notes after them.", "values": {"curie_temperature_K": null}, "structure": {"cell": {"a": 9.537, "b": 13.017, "c": 10.379, "beta": 112.29}, "sites": [["Rb", "4e", 0, 0.3561, 0.25], ["Sr", "4a", 0, 0, 0], ["Mn", "4e", 0, 0.683, 0.25], ["Br", "4e", 0, 0.102, 0.25], ["Br", "8f", 0.1288, 0.2092, 0.6271], ["Br", "8f", 0.1723, 0.4294, 0.9457]], "relaxed_in": "r²SCAN+U+rVV10 (U = 1.7 eV on Mn)", "starting_structure": "a calculated one from the Alexandria database"}, "ground_state": {"method": "r²SCAN+U+rVV10", "program": "dft", "energy_above_hull_meV_per_atom": 78, "magnetic_order": "ferromagnetic", "kind_of_order_is_decided_in_this_method": false}, "notes_on_the_results": {"notes": ["The fit is too poor for any of the figures below to be given as a value. Such a misfit comes from couplings of more than two spins, from orbitals that are filled differently in different orders, or from longer couplings than could be fitted.", "They are fitted to E = −Σ J e·e over pairs of unit vectors, so a positive J favours parallel spins. There are 4 couplings, out to 8.5 Å, which take in those of longer bonds. Of the couplings, 2 are too small to tell from none, and taken as none. The fit misses the energies by 0.02 meV per spin, where those energies span 0.24 meV per spin. The spins are Mn 5.0 μB, by the orders' net moments.", "The chief couplings in meV, each with the first atom's number of such neighbours: Mn–Mn −0.04 (4 at 8.07 Å), −0.03 (2 at 8.45 Å).", "All of one atom's couplings add up to: Mn −0.24 meV.", "Cooled in UppASD, the model ends in another collinear order, 0.23 meV per spin below this order. In that state the Mn–Mn pairs at 8.07 Å that are parallel in this order have a mean cosine of −1.00, and the Mn–Mn pairs at 8.45 Å that are parallel in this order have a mean cosine of −1.00.", "In a classical Monte Carlo (UppASD) the cooled state orders at 0.64 K, against 0.91 K in mean field. That state isn't the collinear order that was calculated. The order's stiffness depends on distant couplings, which stand in for all longer ones, so the Monte Carlo's figure is rough. The Curie–Weiss temperature is −0.91 K for these classical spins.", "The remaining notes are on the crystal's structure and ground state.", "The magnetic order is undecided, since the lowest states are too close to rank with confidence.", "The gap depends on the order: in r²SCAN+U+rVV10 and on the same k-points, another state, with opposed spins and no net moment, has a gap that is 0.28 eV wider."]}, "run_times": {"this_property": ["r²SCAN+U+rVV10 single point, 12 runs (spin-polarised): from 9 s (16 atoms, 18 k-points) to 51 s (32 atoms, 12 k-points) on 16 vCPUs (Intel Xeon), summing to 4.4 min.", "UppASD, classical Heisenberg Monte Carlo temperature scan with the model's ground state (2 spins and 6 couplings per cell, supercells of some thousands of spins): 30 s on 16 vCPUs (AMD EPYC).", "Together these used 78 vCPU-minutes."]}}